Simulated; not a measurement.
{"material": "amorphous SiO₂/largely crystalline HfO₂ with an oxide layer of 75% In and 25% V", "family": "dipole layers between amorphous silica and largely crystalline hafnia", "design": {"dopant": "In", "codopant": "V", "share": 25}, "added_cations_1e14_per_cm2": {"In": 5.44, "V": 1.81}, "method": "Learned potentials made this structure. NEP89 quenched the two films, and PET-MAD relaxed them, and then, with every mass set to 25 u, melted the middle of the stack at 5000 K, held it at 3200 K for 4.5 ps, cooled it to 1400 K in 9 ps and then to 100 K, and relaxed it. r²SCAN at 500 eV (PAW, Γ point, dipole correction) then relaxed it for up to 12 steps, towards 0.12 eV/Å. Atoms tagged 0 stayed where the potentials put them, and those tagged 2 moved as one body. The undoped stacks' and crystalline oxides' values were calculated beforehand in the DFT code, with the same PAW files. A threshold shift is the vacuum step of a blank, which is the same stack with a layer of HfO₂, less this stack's.", "check_against_measurements": "This method missed its check: for six elements, differences between mean shifts were 0.32 V off, where 0.25 was allowed and predicting no change gives 0.44. That supports a large change's direction, and not its size. The other quantities are unchecked. No measured shift was compared for In. No measured shift was compared for V.", "limits": "There is no silicon channel, gate metal or fixed charge, and the layer was put at the interface by hand. The potentials have no explicit long-range electrostatics. PET-MAD's energies favour large dipoles more than r²SCAN's do, so it probably exaggerates differences between layers. The slab's free faces can set its gap. The melt's height is fixed by an assumed volume for each oxide, which the added thickness mostly repeats.", "note": "This is one small glass. Its step scatters from glass to glass by 0.6 to 1.2 V, depending on the layer, so only the mean of many is a prediction. A state's shares are as the DFT code divides it among the atoms, and another division would give other shares.", "zero_of_the_shifts": "The blank only adds HfO₂ to HfO₂, which should shift nothing, yet its vacuum step lies 0.26 ± 0.05 V from that of the stack with no layer, for an unknown cause. So the zero of these shifts is unsure by about that much, and those from the blank were mostly more negative than the measured ones. This layer's mean shift is negative from the blank and positive from the stack with no layer, so the calculation doesn't show which way it moves a threshold.", "threshold_shift_of_all_cells_V": {"mean": -0.093, "standard_error": 0.066, "cells": 123, "mean_from_the_stack_with_no_layer": 0.174}, "r2SCAN": {"vacuum_step_hafnia_less_silica_eV": -1.055, "slab_gap_eV": 2.187, "highest_filled_state_shares": {"Si": 0.0, "O": 0.95, "Hf": 0.04, "In": 0.0, "V": 0.0}, "lowest_empty_state_shares": {"Si": 0.01, "O": 0.27, "Hf": 0.01, "In": 0.0, "V": 0.7}, "threshold_shift_V": -0.777, "largest_force_left_eV_per_angstrom": 0.125, "dopants": {"In": {"effective_coordination_number": 4.99, "oxygen_bond_angstrom": 2.149, "share_of_its_oxygens_on_Si": 0.41, "share_of_its_oxygens_on_Hf": 0.67}, "V": {"effective_coordination_number": 4.14, "oxygen_bond_angstrom": 1.742, "share_of_its_oxygens_on_Si": 0.33, "share_of_its_oxygens_on_Hf": 0.56}}, "Si_O_Si_bridges": 43, "oxygens_on_one_Si": 11, "O_O_bonds": 0}, "structure_from_the_learned_potentials": {"cell_angstrom": [10.5, 10.5, 29.0], "elements": "Si O O O O Si O Si O O O O O O O O Si O O O O Si Si O Si Si Si Si O O O O O O O O O Si O O O Si Si O O O Si O Si Si Si Si O O Si O O O O O O O Si Si O O Si Si O Si O O Hf O O O Hf O O Hf O Hf Hf Hf O O O Hf Hf Hf O O O O O O O O O O O Hf O Hf Hf O O O Hf Hf O Hf O Hf O O O O O Hf Hf O O O O O Hf O O O O Hf Hf O Hf O O O O O O O Hf Hf In O V In O In O O In O O O O In O O O In O O V O", "tags": "1111100110011010000000000111011101111111110010011001101101101011000000012121111111212112121212121221222211211111112122222122211122122111222212221111111111111111111111", "positions_angstrom": [[9.301, 8.363, 11.528], [5.976, 3.92, 11.151], [7.03, 2.684, 13.227], [8.742, 9.186, 10.26], [3.994, 10.398, 10.284], [8.188, 0.898, 6.696], [1.486, 5.811, 5.047], [2.625, 9.693, 10.811], [0.426, 5.595, 11.801], [5.612, 6.841, 7.044], [10.018, 4.666, 8.307], [8.018, 2.958, 9.704], [9.652, 4.561, 13.624], [2.063, 1.444, 7.667], [8.151, 7.292, 12.019], [3.98, 1.221, 5.719], [5.26, 0.381, 6.289], [0.76, 6.857, 7.363], [5.217, 0.581, 7.89], [10.128, 4.132, 5.8], [8.543, 2.496, 7.023], [6.962, 6.324, 7.842], [1.515, 7.2, 5.956], [6.756, 0.891, 5.884], [4.861, 9.972, 8.998], [1.483, 6.776, 11.026], [9.292, 2.173, 10.422], [8.15, 1.52, 13.215], [9.312, 0.175, 5.722], [2.638, 9.872, 12.477], [8.379, 4.966, 11.205], [5.082, 7.007, 14.333], [3.102, 7.544, 6.17], [9.488, 9.209, 12.908], [4.621, 3.729, 13.45], [2.652, 8.085, 10.67], [6.259, 9.439, 9.604], [3.478, 2.948, 14.33], [1.498, 10.441, 9.948], [10.208, 1.515, 9.239], [6.689, 5.402, 9.173], [6.052, 3.878, 12.767], [1.259, 4.335, 5.761], [4.125, 8.691, 8.305], [1.585, 5.904, 9.61], [7.865, 5.227, 6.977], [2.407, 1.551, 6.037], [9.332, 9.43, 15.524], [9.728, 4.556, 11.988], [0.943, 5.465, 8.184], [9.067, 4.085, 7.056], [7.729, 9.171, 9.012], [3.731, 8.35, 18.078], [0.387, 9.993, 7.586], [8.436, 9.344, 14.148], [7.517, 0.127, 13.786], [1.448, 0.438, 5.341], [8.658, 1.284, 11.667], [5.636, 7.704, 11.981], [7.754, 7.709, 8.275], [10.23, 3.194, 11.26], [8.077, 10.421, 8.041], [7.262, 4.316, 10.234], [2.826, 10.438, 14.082], [0.643, 8.482, 5.404], [5.111, 9.277, 5.965], [0.287, 9.986, 5.963], [4.492, 8.036, 6.848], [2.027, 2.975, 5.303], [0.948, 0.635, 8.588], [1.867, 4.512, 7.264], [0.963, 4.806, 18.063], [8.444, 9.734, 22.414], [6.364, 7.219, 19.328], [4.563, 9.727, 23.9], [6.132, 4.641, 18.575], [9.846, 0.822, 19.707], [3.566, 6.247, 16.625], [7.189, 3.432, 16.504], [2.363, 6.222, 18.313], [7.468, 8.062, 14.349], [4.784, 8.124, 19.838], [0.609, 0.973, 23.511], [10.109, 7.602, 16.324], [7.328, 0.985, 22.131], [1.056, 7.87, 17.782], [8.931, 7.862, 18.122], [5.86, 0.98, 23.525], [7.684, 6.224, 18.169], [3.201, 6.218, 22.42], [5.725, 1.3, 17.822], [1.754, 9.72, 23.939], [0.258, 2.907, 16.409], [4.563, 6.222, 23.902], [3.669, 6.276, 20.058], [1.755, 6.218, 23.939], [0.699, 9.701, 19.927], [7.008, 6.234, 23.953], [1.758, 2.719, 23.938], [2.465, 6.444, 12.402], [4.613, 4.478, 21.937], [0.611, 7.971, 23.516], [4.609, 0.975, 21.939], [0.61, 4.47, 23.515], [1.681, 2.817, 17.889], [6.261, 9.289, 16.865], [4.566, 2.73, 23.894], [8.739, 4.422, 18.444], [7.37, 2.886, 18.57], [10.048, 8.007, 19.829], [0.86, 6.381, 19.971], [4.455, 1.091, 19.747], [5.876, 2.606, 19.964], [10.215, 4.639, 19.797], [9.856, 0.985, 21.927], [3.362, 4.24, 18.318], [9.86, 7.979, 21.932], [4.613, 7.97, 21.942], [9.813, 9.734, 23.885], [5.86, 4.48, 23.527], [8.446, 6.234, 22.42], [3.591, 1.353, 13.979], [7.331, 7.982, 22.134], [7.009, 2.731, 23.947], [7.006, 9.731, 23.944], [8.769, 6.226, 20.239], [4.621, 4.287, 19.87], [5.954, 9.956, 19.528], [2.082, 0.97, 22.123], [9.814, 6.228, 23.893], [8.632, 2.568, 20.233], [8.444, 2.734, 22.416], [3.199, 9.721, 22.422], [3.503, 9.797, 20.307], [4.832, 7.77, 16.153], [0.474, 0.658, 17.801], [9.858, 4.482, 21.931], [2.087, 7.969, 22.13], [7.331, 4.487, 22.136], [2.083, 4.47, 22.125], [3.389, 2.723, 20.381], [9.816, 2.73, 23.887], [5.862, 7.978, 23.529], [3.199, 2.722, 22.416], [9.026, 3.945, 15.576], [3.752, 9.208, 14.677], [6.684, 10.436, 18.028], [3.77, 7.877, 12.952], [2.037, 3.513, 13.941], [1.275, 5.36, 13.835], [0.608, 2.7, 19.555], [0.857, 6.896, 15.043], [2.092, 9.783, 18.384], [9.213, 1.939, 14.377], [8.975, 5.974, 16.338], [3.815, 3.196, 15.9], [0.242, 7.87, 11.063], [5.174, 4.569, 16.567], [8.226, 0.888, 18.191], [6.717, 5.289, 13.288], [6.239, 6.436, 16.681], [10.403, 0.91, 15.77], [8.737, 9.706, 20.316], [3.041, 1.183, 18.28], [6.72, 7.038, 13.058], [1.479, 10.497, 14.9]]}, "structure_after_r2SCAN": {"cell_angstrom": [10.5, 10.5, 29.0], "elements": "Si O O O O Si O Si O O O O O O O O Si O O O O Si Si O Si Si Si Si O O O O O O O O O Si O O O Si Si O O O Si O Si Si Si Si O O Si O O O O O O O Si Si O O Si Si O Si O O Hf O O O Hf O O Hf O Hf Hf Hf O O O Hf Hf Hf O O O O O O O O O O O Hf O Hf Hf O O O Hf Hf O Hf O Hf O O O O O Hf Hf O O O O O Hf O O O O Hf Hf O Hf O O O O O O O Hf Hf In O V In O In O O In O O O O In O O O In O O V O", "tags": "1111100110011010000000000111011101111111110010011001101101101011000000012121111111212112121212121221222211211111112122222122211122122111222212221111111111111111111111", "positions_angstrom": [[9.44, 8.36, 11.432], [5.951, 3.99, 11.172], [7.132, 2.627, 13.026], [8.806, 9.139, 10.184], [4.004, 10.478, 10.26], [8.188, 0.898, 6.696], [1.486, 5.811, 5.047], [2.634, 9.817, 10.84], [0.44, 5.581, 11.623], [5.612, 6.841, 7.044], [10.018, 4.666, 8.307], [7.943, 2.961, 9.611], [9.769, 4.523, 13.459], [2.063, 1.444, 7.667], [8.421, 7.212, 11.99], [3.98, 1.221, 5.719], [5.26, 0.381, 6.289], [0.76, 6.857, 7.363], [5.217, 0.581, 7.89], [10.128, 4.132, 5.8], [8.543, 2.496, 7.023], [6.962, 6.324, 7.842], [1.515, 7.2, 5.956], [6.756, 0.891, 5.884], [4.861, 9.972, 8.998], [1.541, 6.715, 10.968], [9.246, 2.17, 10.273], [8.217, 1.451, 12.981], [9.312, 0.175, 5.722], [2.468, 10.18, 12.411], [8.378, 4.952, 11.086], [5.22, 6.909, 14.003], [3.102, 7.544, 6.17], [9.563, 9.29, 12.752], [4.873, 3.779, 13.675], [2.808, 8.19, 10.785], [6.265, 9.442, 9.608], [3.558, 2.909, 14.201], [1.482, 10.44, 9.928], [10.195, 1.542, 9.118], [6.624, 5.4, 9.141], [6.196, 3.88, 12.767], [1.259, 4.335, 5.761], [4.125, 8.691, 8.305], [1.707, 5.938, 9.53], [7.865, 5.227, 6.977], [2.407, 1.551, 6.037], [9.44, 9.502, 15.27], [9.748, 4.55, 11.836], [0.943, 5.465, 8.184], [9.067, 4.085, 7.056], [7.731, 9.167, 9.0], [3.902, 8.498, 17.576], [0.387, 9.993, 7.586], [8.468, 9.382, 13.958], [7.509, 0.125, 13.599], [1.448, 0.438, 5.341], [8.634, 1.186, 11.42], [5.884, 7.414, 11.675], [7.754, 7.709, 8.275], [10.19, 3.168, 11.123], [8.077, 10.421, 8.041], [7.209, 4.312, 10.18], [3.001, 10.435, 13.946], [0.643, 8.482, 5.404], [5.111, 9.277, 5.965], [0.287, 9.986, 5.963], [4.492, 8.036, 6.848], [2.027, 2.975, 5.303], [0.948, 0.635, 8.588], [1.867, 4.512, 7.264], [1.024, 4.953, 17.544], [8.582, 9.857, 21.954], [6.475, 7.377, 18.844], [4.701, 9.85, 23.44], [6.223, 4.752, 18.125], [10.004, 0.958, 19.262], [3.767, 6.292, 16.259], [7.201, 3.493, 16.067], [2.454, 6.3, 17.912], [7.486, 8.113, 14.148], [4.893, 8.246, 19.39], [0.748, 1.095, 23.051], [10.272, 7.677, 15.946], [7.467, 1.108, 21.671], [1.205, 7.989, 17.387], [9.092, 7.966, 17.707], [5.999, 1.103, 23.064], [7.822, 6.349, 17.759], [3.339, 6.341, 21.96], [5.833, 1.395, 17.387], [1.892, 9.843, 23.478], [0.427, 3.016, 15.93], [4.702, 6.344, 23.442], [3.8, 6.425, 19.618], [1.894, 6.34, 23.478], [0.866, 9.816, 19.447], [7.147, 6.356, 23.492], [1.897, 2.842, 23.478], [2.58, 6.277, 12.211], [4.752, 4.6, 21.476], [0.75, 8.094, 23.055], [4.748, 1.098, 21.479], [0.749, 4.593, 23.054], [1.863, 2.962, 17.406], [6.436, 9.404, 16.446], [4.705, 2.852, 23.433], [8.856, 4.48, 17.906], [7.444, 2.98, 18.146], [10.222, 8.136, 19.389], [0.987, 6.452, 19.542], [4.577, 1.202, 19.3], [5.997, 2.726, 19.54], [10.319, 4.705, 19.318], [9.994, 1.107, 21.467], [3.374, 4.392, 18.018], [9.999, 8.102, 21.471], [4.752, 8.093, 21.482], [9.952, 9.857, 23.425], [5.998, 4.603, 23.066], [8.585, 6.356, 21.96], [3.832, 1.331, 13.93], [7.47, 8.105, 21.674], [7.148, 2.854, 23.486], [7.144, 9.854, 23.483], [8.871, 6.301, 19.762], [4.74, 4.412, 19.44], [6.11, 10.079, 19.116], [2.221, 1.093, 21.663], [9.953, 6.351, 23.433], [8.771, 2.734, 19.77], [8.583, 2.857, 21.955], [3.338, 9.844, 21.961], [3.633, 9.913, 19.839], [5.027, 7.853, 15.802], [0.574, 0.831, 17.421], [9.996, 4.605, 21.47], [2.225, 8.092, 21.67], [7.469, 4.61, 21.676], [2.221, 4.592, 21.665], [3.532, 2.823, 19.934], [9.955, 2.853, 23.427], [6.0, 8.1, 23.069], [3.337, 2.845, 21.956], [9.116, 4.056, 15.398], [3.971, 9.146, 14.25], [6.822, 10.55, 17.616], [3.959, 7.724, 12.596], [2.24, 3.414, 13.471], [1.384, 5.22, 13.676], [0.762, 2.85, 19.112], [1.033, 6.902, 14.701], [2.215, 9.921, 17.825], [9.385, 1.848, 14.006], [9.083, 6.114, 15.932], [3.591, 3.294, 15.776], [0.4, 7.904, 10.975], [5.28, 4.672, 16.068], [8.35, 1.024, 17.75], [6.984, 5.21, 13.306], [6.42, 6.528, 16.257], [10.57, 0.962, 15.407], [8.895, 9.829, 19.849], [3.161, 1.3, 17.84], [6.899, 6.935, 12.898], [1.833, 10.443, 15.046]]}, "run_times": ["melt and quench of 2 cells with the learned potential PET-MAD, 64 runs (166 atoms): 2,128 to 5,548 s each on 4 vCPUs (AMD EPYC, Intel Xeon).", "r²SCAN relaxation, 127 runs (166 atoms): 118 to 1,987 s each on 16 vCPUs (AMD EPYC, Intel Xeon).", "HSE06 single point, 4 runs (166 atoms): 522 to 996 s each on 16 vCPUs (AMD EPYC, Intel Xeon)."]}